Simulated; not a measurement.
{"formula": "Cu4SnP10", "space_group": "R3m", "property": "infrared spectrum", "method": {"name": "r²SCAN, from the harmonic vibrations at Γ and the Born charges", "program": "dft", "known_error": "In our tests of r²SCAN on 200 measured infrared and Raman lines of 41 crystals, half of the frequencies were within 1.6% and nine in ten within 7%, soft ones worst, but no intensity was compared with a measurement."}, "notes": ["By symmetry, the optical modes are 10A1 + 14E, seen in both Raman and infrared spectra; and 4A2, seen in neither.", "Only a few kinds of bond are examined in naming a mode's motion, so it may also stretch others.", "The lines are at their harmonic, transverse frequencies. Stability away from Γ wasn't calculated. Intensities are areas, averaged over directions and for a mole of the formula as it's written. A relative one has the largest as 100, and is null where symmetry forbids the line. Brackets give the direction of the field that is absorbed. Only the main shares of the kinetic energy are given.", "The values leave out spin–orbit coupling."], "structure": {"cell": {"a": 7.276, "c": 17.762}, "sites": [["Cu", "3a", 0, 0, 0], ["Cu", "9b", 0.1632, 0.8368, 0.2067], ["Sn", "3a", 0, 0, 0.4279], ["P", "3a", 0, 0, 0.873], ["P", "9b", 0.1631, 0.8369, 0.832], ["P", "9b", 0.1647, 0.8353, 0.7092], ["P", "9b", 0.1713, 0.8287, 0.3326]], "relaxed_in": "r²SCAN", "starting_structure": "a calculated one from the Materials Project"}, "values": {"infrared_active_lines": 24, "strongest_line_cm-1": 376, "its_intensity_km_per_mol": 154, "total_intensity_km_per_mol": 525, "highest_polar_longitudinal_frequency_cm-1": 494, "lines": [{"frequency_cm-1": 68, "symmetry": "A1 (∥ c)", "relative_intensity": 19, "raman_active": true, "kinetic_energy": "Cu 59%, Sn 26%"}, {"frequency_cm-1": 72, "symmetry": "E (⊥ c)", "relative_intensity": 15, "raman_active": true, "kinetic_energy": "Cu 64%, Sn 29%"}, {"frequency_cm-1": 85, "symmetry": "E (⊥ c)", "relative_intensity": 46, "raman_active": true, "kinetic_energy": "Cu 39%, Sn 36%, P 25%"}, {"frequency_cm-1": 92, "symmetry": "A2", "relative_intensity": null, "raman_active": false, "kinetic_energy": "Cu 50%, P 50%"}, {"frequency_cm-1": 101, "symmetry": "A1 (∥ c)", "relative_intensity": 7, "raman_active": true, "kinetic_energy": "Cu 47%, Sn 47%"}, {"frequency_cm-1": 103, "symmetry": "E (⊥ c)", "relative_intensity": 4, "raman_active": true, "kinetic_energy": "Cu 50%, P 49%"}, {"frequency_cm-1": 123, "symmetry": "E (⊥ c)", "relative_intensity": 2, "raman_active": true, "kinetic_energy": "Cu 56%, P 40%"}, {"frequency_cm-1": 133, "symmetry": "A1 (∥ c)", "relative_intensity": 3, "raman_active": true, "kinetic_energy": "Cu 75%, P 21%"}, {"frequency_cm-1": 139, "symmetry": "E (⊥ c)", "relative_intensity": 6, "raman_active": true, "kinetic_energy": "P 59%, Cu 38%"}, {"frequency_cm-1": 147, "symmetry": "A2", "relative_intensity": null, "raman_active": false, "kinetic_energy": "P 77%, Cu 23%"}, {"frequency_cm-1": 209, "symmetry": "E (⊥ c)", "relative_intensity": 22, "raman_active": true, "kinetic_energy": "P 65%, Cu 26%"}, {"frequency_cm-1": 238, "symmetry": "A1 (∥ c)", "relative_intensity": 2, "raman_active": true, "kinetic_energy": "Cu 56%, P 43%", "motion": "stretches Cu–P"}, {"frequency_cm-1": 263, "symmetry": "E (⊥ c)", "relative_intensity": 30, "raman_active": true, "kinetic_energy": "P 62%, Cu 37%", "motion": "stretches Cu–P"}, {"frequency_cm-1": 301, "symmetry": "E (⊥ c)", "relative_intensity": 37, "raman_active": true, "kinetic_energy": "P 76%, Cu 23%", "motion": "stretches Cu–P"}, {"frequency_cm-1": 315, "symmetry": "A1 (∥ c)", "relative_intensity": 0, "raman_active": true, "kinetic_energy": "P 78%, Cu 22%", "motion": "stretches Cu–P"}, {"frequency_cm-1": 325, "symmetry": "E (⊥ c)", "relative_intensity": 4, "raman_active": true, "kinetic_energy": "P 79%, Cu 21%", "motion": "stretches Cu–P"}, {"frequency_cm-1": 338, "symmetry": "A1 (∥ c)", "relative_intensity": 25, "raman_active": true, "kinetic_energy": "P 96%"}, {"frequency_cm-1": 339, "symmetry": "A2", "relative_intensity": null, "raman_active": false, "kinetic_energy": "P 73%, Cu 27%", "motion": "stretches Cu–P"}, {"frequency_cm-1": 376, "symmetry": "E (⊥ c)", "relative_intensity": 100, "raman_active": true, "kinetic_energy": "P 95%", "motion": "stretches Cu–P"}, {"frequency_cm-1": 413, "symmetry": "A1 (∥ c)", "relative_intensity": 2, "raman_active": true, "kinetic_energy": "P 99%", "motion": "stretches Cu–P and P–P"}, {"frequency_cm-1": 428, "symmetry": "E (⊥ c)", "relative_intensity": 0, "raman_active": true, "kinetic_energy": "P 99%", "motion": "stretches P–P and Cu–P"}, {"frequency_cm-1": 437, "symmetry": "A1 (∥ c)", "relative_intensity": 6, "raman_active": true, "kinetic_energy": "P 100%", "motion": "stretches Cu–P"}, {"frequency_cm-1": 443, "symmetry": "A1 (∥ c)", "relative_intensity": 5, "raman_active": true, "kinetic_energy": "P 99%", "motion": "stretches P–P and Cu–P"}, {"frequency_cm-1": 466, "symmetry": "A2", "relative_intensity": null, "raman_active": false, "kinetic_energy": "P 100%", "motion": "stretches P–P"}, {"frequency_cm-1": 469, "symmetry": "E (⊥ c)", "relative_intensity": 0, "raman_active": true, "kinetic_energy": "P 100%", "motion": "stretches P–P"}, {"frequency_cm-1": 481, "symmetry": "E (⊥ c)", "relative_intensity": 0, "raman_active": true, "kinetic_energy": "P 100%", "motion": "stretches P–P"}, {"frequency_cm-1": 491, "symmetry": "E (⊥ c)", "relative_intensity": 5, "raman_active": true, "kinetic_energy": "P 99%", "motion": "stretches P–P"}, {"frequency_cm-1": 494, "symmetry": "A1 (∥ c)", "relative_intensity": 0, "raman_active": true, "kinetic_energy": "P 99%", "motion": "stretches P–P"}]}, "ground_state": {"method": "r²SCAN", "program": "dft", "energy_above_hull_meV_per_atom": 0, "magnetic_order": "none"}, "notes_on_the_results": {"notes": ["The Born charges, as means over directions and each element's atoms, are −0.19 for Cu, 2.70 for Sn and −0.19 for P. A line's dipole needn't follow from the mean Born charges, since their principal values run from −0.50 to 0.46 for Cu and from −1.25 to 0.48 for P.", "The remaining notes are on the crystal's structure and ground state.", "At its size, the gap in r²SCAN is typically 20 to 40% too narrow, by our tests, and can be under half the real one."]}, "run_times": {"this_property": ["r²SCAN DFPT Γ-point phonons, permittivity and Born charges with their ground state (15 atoms, 108 k-points, 6×6×6 k-mesh for the density and further k-points of its own for the field's response): 2.6 min on 16 vCPUs (AMD EPYC)."]}}